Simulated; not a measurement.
{"formula": "Ca2NiPt3Sb4", "space_group": "P-4m2", "property": "electric field gradients and quadrupole couplings", "method": {"name": "r²SCAN", "program": "our DFT code", "known_error": "These runs use's own PAW data, which differ from the ground state's."}, "notes": ["The gradients are for atoms at rest. Vzz is the tensor's principal value of largest size. A coupling is the size of eQVzz/h, for the isotope's tabulated quadrupole moment Q (Stone, IAEA, INDC(NDS)-0833, 2021). A site's number counts its element's sites in the structure's order.", "Spin–orbit coupling is left out, which can move the gradients at and beside Pt and Sb. In our tests it moved some heavy elements' by next to nothing, and Bi's in Bi₂Se₃ by over half."], "caution": "Some of these results are doubtful; see the notes after them.", "structure": {"cell": {"a": 4.53, "c": 10.77}, "sites": [["Ca", "2g", 0, 0.5, 0.2299], ["Ni", "1a", 0, 0, 0], ["Pt", "1b", 0.5, 0.5, 0], ["Pt", "2g", 0, 0.5, 0.6342], ["Sb", "1c", 0.5, 0.5, 0.5], ["Sb", "1d", 0, 0, 0.5], ["Sb", "2g", 0, 0.5, 0.8754]], "relaxed_in": "r²SCAN", "starting_structure": "a calculated one from the Alexandria database"}, "values": {"sites": {"Ca": {"Vzz_1e21_V_per_m2": 0.61, "asymmetry": 0.38, "isotope": "43Ca", "quadrupole_coupling_size_MHz": 0.6, "highest_NQR_line_MHz": 0.127}, "Ni": {"Vzz_1e21_V_per_m2": -0.62, "asymmetry": 0.0, "isotope": "61Ni", "quadrupole_coupling_size_MHz": 2.42, "highest_NQR_line_MHz": 1.21}, "Pt1": {"Vzz_1e21_V_per_m2": -3.03, "asymmetry": 0.0, "Vzz_axis": "along c"}, "Pt2": {"Vzz_1e21_V_per_m2": -8.72, "asymmetry": 0.0, "Vzz_axis": "along c (towards a neighbouring Sb)"}, "Sb1": {"Vzz_1e21_V_per_m2": -13.6, "asymmetry": 0.0, "isotope": "121Sb", "quadrupole_coupling_size_MHz": 178, "highest_NQR_line_MHz": 53.4}, "Sb2": {"Vzz_1e21_V_per_m2": -14.0, "asymmetry": 0.0, "isotope": "121Sb", "quadrupole_coupling_size_MHz": 184, "highest_NQR_line_MHz": 55.1}, "Sb3": {"Vzz_1e21_V_per_m2": -3.43, "asymmetry": 0.58, "isotope": "121Sb", "quadrupole_coupling_size_MHz": 45.0, "highest_NQR_line_MHz": 12.8}}}, "ground_state": {"method": "r²SCAN", "program": "our DFT code", "energy_above_hull_meV_per_atom": 112, "magnetic_order": "none"}, "notes_on_the_results": {"notes": ["By Löwdin's projections in our DFT code, Pt1's d orbitals hold 9.16 electrons, and dxy + dx²−y² − (dxz + dyz)/2 − dz² is −0.01, with z along the axis of Vzz; Pt2's d orbitals hold 9.12 electrons, and dxy + dx²−y² − (dxz + dyz)/2 − dz² is −0.02, with z along the axis of Vzz. These counts move charge from anions to cations, so they compare only between sites with like neighbours, and to about 0.03 electron. A positive imbalance makes Vzz more positive, but uneven p orbitals, which aren't counted, often outweigh it.", "The gradient at Pt1 and Pt2 is what is left of large parts that cancel.", "The gradient at Ni is less sure than the known error says. In our repeats of gradients over 0.3 × 10²¹ V/m² that passed our other checks, our DFT code's and VASP's sizes differed by over a quarter at 17 of 48 sites of Ni, against 4% of the sites of most other elements.", "At Ca, Ni, Sb1, Sb2 and Sb3, a coarser mesh of k-points may change the gradient by up to a quarter, or by 0.04 × 10²¹ V/m² where it is small.", "We haven't compared a gradient at Pt1 and Pt2 with measurement, so the known error doesn't cover it."]}, "run_times": {"this_property": ["Our DFT code, r²SCAN single point with electric field gradients (10 atoms, 1,800 k-points): 81 s on 4 vCPUs (Intel Xeon).", "Our DFT code, r²SCAN single point with electric field gradients on a coarser k-mesh as a check (10 atoms, 784 k-points): 1.8 min on 4 vCPUs (Intel Xeon).", "Our DFT code, r²SCAN single point (10 atoms, 384 k-points): 70 s on 4 vCPUs (Intel Xeon).", "Together these used 17 vCPU-minutes."]}}